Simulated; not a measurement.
{"formula": "KLiNd2Mo4O16", "space_group": "C2/c", "property": "orbital make-up of the electronic states", "method": {"name": "r²SCAN, with Löwdin's projections of the states", "program": "our DFT code", "known_error": "In our tests on 61 crystals, our DFT code and VASP agreed within 0.05 eV on a centre and 1 point on a share nine times in ten, but another choice of orbitals often changes a share by 10 to 60% of itself, and typically moves a centre by 0.1 eV, or by 0.3 for an early metal's d and 0.7 for a metal's p."}, "notes": ["Our DFT code projects the states on free atoms' orbitals, made orthogonal by Löwdin's method, and our own script averages over energy, so counts and shares are approximate.", "A shell's centre is the mean energy of the middle 80% of its filled states, over all its element's atoms, and its marks are the means around their 10% and 90% points. Its count includes its share of the bonds, so a formally empty shell has one too.", "What a shell has below the lowest energy that is counted, as in the 2s bands of N, O and F, is left out, so its count can be short.", "Energies are from the valence-band top, and states are counted down to −12 eV, or −17 for K 3p. A shell may have gaps between its marks, so its centre is a mean and needn't be a level. Weight in a distant band can pull a mark far out, and the centre too.", "The shares of the highest filled and the lowest empty state are means over any states that are degenerate with them. Those within 0.3 eV can differ, since a flatter band nearby can outweigh that state.", "The rest of the states lies in shells that aren't named, such as most elements' outer s, or in no orbital, as between the atoms. Most metals' empty p shells aren't projected on, so their neighbours' counts and shares take in part of that weight.", "The d shell of Nd is wide enough to take in part of the neighbours' states, so its weight in the filled states can be too high.", "The remaining notes are on the crystal's structure and ground state.", "Nd is calculated as trivalent, with its 4f electrons held in the core, so their moment and levels are left out. Its PAW file is pslibrary's, regenerated with an added f projector that was set by agreement with VASP.", "The gap in r²SCAN is usually too narrow, but the 4f levels that are left out, above all Pr's and Tb's, can really lie inside a wide gap, and make the real one narrower still."], "values": {"filled_shells": {"K 3p": {"electrons_per_atom": 6.0, "centre_eV": -10.41, "lower_mark_eV": -10.5, "upper_mark_eV": -10.3}, "Nd 5d": {"electrons_per_atom": 1.1, "centre_eV": -3.02, "lower_mark_eV": -4.6, "upper_mark_eV": -1.1}, "Mo 4d": {"electrons_per_atom": 3.4, "centre_eV": -3.82, "lower_mark_eV": -4.6, "upper_mark_eV": -2.6}, "O 2p": {"electrons_per_atom": 4.8, "centre_eV": -2.09, "lower_mark_eV": -4.2, "upper_mark_eV": -0.4}}, "shares_within_0.3_eV_of_the_valence_band_top_percent": {"O 2p": 96, "Mo 4d": 1, "Nd 5d": 1, "the rest": 2}, "shares_within_0.3_eV_of_the_conduction_band_bottom_percent": {"Mo 4d": 57, "O 2p": 31, "Nd 5d": 7, "the rest": 5}, "shares_of_the_highest_filled_state_percent": {"O 2p": 97, "Mo 4d": 1, "the rest": 2}, "shares_of_the_lowest_empty_state_percent": {"Mo 4d": 58, "O 2p": 26, "Nd 5d": 9, "the rest": 8}}, "structure": {"cell": {"a": 5.319, "b": 12.883, "c": 19.481, "beta": 92.83}, "sites": [["K", "4e", 0, 0.0334, 0.25], ["Li", "4e", 0, 0.3129, 0.25], ["Nd", "8f", 0.0007, 0.1466, 0.4659], ["Mo", "8f", 0.0087, 0.2545, 0.6514], ["Mo", "8f", 0.0136, 0.4382, 0.0939], ["O", "8f", 0.1104, 0.4072, 0.3283], ["O", "8f", 0.1303, 0.1383, 0.8257], ["O", "8f", 0.1509, 0.3334, 0.0446], ["O", "8f", 0.1661, 0.2389, 0.57], ["O", "8f", 0.223, 0.4566, 0.6039], ["O", "8f", 0.2311, 0.2921, 0.7153], ["O", "8f", 0.2386, 0.3465, 0.8638], ["O", "8f", 0.246, 0.0193, 0.5396]], "relaxed_in": "r²SCAN", "starting_structure": "a calculated one from the Materials Project"}, "ground_state": {"method": "r²SCAN", "program": "our DFT code", "energy_above_hull_meV_per_atom": 0, "magnetic_order_without_4f_moments": "none"}, "notes_on_the_results": {"notes": ["The highest energy at which K 3p holds most of the states is −10.32 eV, and the next band begins 5.40 eV above that."]}, "run_times": {"this_property": ["Our DFT code, r²SCAN single point with density of states (48 atoms, 75 k-points, 363-point k-mesh for the density of states): 2.9 min on 16 vCPUs (AMD EPYC)."]}}